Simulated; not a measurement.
{"formula": "HoMo2SbO9", "space_group": "C2/c", "property": "orbital make-up of the electronic states", "method": {"name": "r²SCAN, with Löwdin's projections of the states", "program": "our DFT code", "known_error": "In our tests on 61 crystals, our DFT code and VASP agreed within 0.05 eV on a centre and 1 point on a share nine times in ten, but another choice of orbitals often changes a share by 10 to 60% of itself, and typically moves a centre by 0.1 eV, or by 0.3 for an early metal's d and 0.7 for a metal's p."}, "notes": ["Our DFT code projects the states on free atoms' orbitals, made orthogonal by Löwdin's method, and our own script averages over energy, so counts and shares are approximate.", "A shell's centre is the mean energy of the middle 80% of its filled states, over all its element's atoms, and its marks are the means around their 10% and 90% points. Its count includes its share of the bonds, so a formally empty shell has one too.", "What a shell has below the lowest energy that is counted, as in the 2s bands of N, O and F, is left out, so its count can be short.", "Energies are from the valence-band top, and states are counted down to −12 eV, or −17 for Sb 5s. A shell may have gaps between its marks, so its centre is a mean and needn't be a level. Weight in a distant band can pull a mark far out, and the centre too.", "The shares of the highest filled and the lowest empty state are means over any states that are degenerate with them. Those within 0.3 eV can differ, since a flatter band nearby can outweigh that state.", "The rest of the states lies in shells that aren't named, such as most elements' outer s, or in no orbital, as between the atoms. Most metals' empty p shells aren't projected on, so their neighbours' counts and shares take in part of that weight.", "The d shell of Ho is wide enough to take in part of the neighbours' states, so its weight in the filled states can be too high.", "These states are calculated without spin–orbit coupling, which would split Sb 5p.", "The remaining notes are on the crystal's structure and ground state.", "Ho is calculated as trivalent, with its 4f electrons held in the core, so their moment and levels are left out. Its PAW file is pslibrary's, regenerated with an added f projector that was set by agreement with VASP.", "The gap in r²SCAN is usually too narrow, but the 4f levels that are left out, above all Pr's and Tb's, can really lie inside a wide gap, and make the real one narrower still.", "The ground state's values with spin–orbit coupling are our DFT code's without it, plus the changes that VASP finds in r²SCAN, since our DFT code can't add it with our PAW files that hold 4f electrons in the core."], "structure": {"cell": {"a": 12.874, "b": 14.053, "c": 10.677, "beta": 123.93}, "sites": [["Ho", "4e", 0, 0.1261, 0.25], ["Ho", "4e", 0, 0.6708, 0.25], ["Mo", "8f", 0.1531, 0.1067, 0.0264], ["Mo", "8f", 0.2461, 0.1883, 0.6953], ["Sb", "8f", 0.1352, 0.4816, 0.5341], ["O", "8f", 0.0183, 0.4414, 0.6015], ["O", "8f", 0.081, 0.014, 0.8985], ["O", "8f", 0.0827, 0.2145, 0.9329], ["O", "8f", 0.1167, 0.2627, 0.2714], ["O", "8f", 0.133, 0.0883, 0.1754], ["O", "8f", 0.14, 0.1655, 0.5031], ["O", "8f", 0.1783, 0.2697, 0.7543], ["O", "8f", 0.187, 0.4085, 0.9224], ["O", "8f", 0.2144, 0.4235, 0.2021]], "relaxed_in": "r²SCAN", "starting_structure": "a calculated one from the Materials Project"}, "values": {"filled_shells": {"Ho 5d": {"electrons_per_atom": 1.1, "centre_eV": -3.48, "lower_mark_eV": -5.1, "upper_mark_eV": -1.6}, "Mo 4d": {"electrons_per_atom": 3.4, "centre_eV": -4.28, "lower_mark_eV": -5.2, "upper_mark_eV": -2.9}, "Sb 5s": {"electrons_per_atom": 1.5, "centre_eV": -5.59, "lower_mark_eV": -8.6, "upper_mark_eV": -0.2}, "Sb 5p": {"electrons_per_atom": 1.5, "centre_eV": -3.11, "lower_mark_eV": -5.4, "upper_mark_eV": -0.2}, "O 2p": {"electrons_per_atom": 4.8, "centre_eV": -2.62, "lower_mark_eV": -4.9, "upper_mark_eV": -0.9}}, "shares_within_0.3_eV_of_the_valence_band_top_percent": {"O 2p": 53, "Sb 5p": 22, "Sb 5s": 19, "Mo 4d": 2, "Ho 5d": 1, "the rest": 3}, "shares_within_0.3_eV_of_the_conduction_band_bottom_percent": {"Mo 4d": 53, "O 2p": 29, "Ho 5d": 6, "Sb 5p": 5, "the rest": 6}, "shares_of_the_highest_filled_state_percent": {"O 2p": 54, "Sb 5p": 23, "Sb 5s": 18, "Mo 4d": 2, "the rest": 3}, "shares_of_the_lowest_empty_state_percent": {"Mo 4d": 53, "O 2p": 24, "Sb 5p": 8, "Ho 5d": 8, "the rest": 6}}, "ground_state": {"method": "r²SCAN", "program": "our DFT code", "energy_above_hull_meV_per_atom": 0, "magnetic_order_without_4f_moments": "none"}, "run_times": {"this_property": ["Our DFT code, r²SCAN single point with density of states (52 atoms, 3×3×3 k-mesh, 7×7×7 k-mesh for the density of states): 4.3 min on 16 vCPUs (AMD EPYC)."]}}